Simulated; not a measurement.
{"film": "amorphous In–Ga–Zn oxide (In:Ga:Zn = 1:1:2)", "defect": "an oxygen vacancy", "method": "Plane-wave PAW DFT in VASP 6.6.1, with the potentials In_d, Ga_d_GW, Zn, O and H, at 450 eV, in a periodic amorphous cell of about 72 metal atoms, made self-consistent at the one k-point (¼, ¼, ¼). Each run begins with a rough one in PBEsol, which in a charged cell gives a BRMIX warning, as it starts from neutral atoms. Every run is a single point at a structure that r²SCAN relaxed in our DFT code, in a cell that a learned potential had quenched. A defect's structure is a minimum from a search about one site. It needn't be the lowest there, nor its charge the stable one. The cell has one defect for about 100 O, and a uniform background cancels any charge. Its O are matched to the perfect film's by the least movement, which also names any vacant site, and a distance from the defect is from the nearest of that site and its H. The O K edge is the absorption of X-rays by one O's 1s electron, in the dipole approximation, as the mean of three polarisations. The cell is made self-consistent, without spin, with a whole 1s electron or half of one taken from that O and from the cell, in the meta-GGA r²SCAN or LAK. With that density held, the empty levels are found at four special k-points. A line's energy is its level, plus the cost in total energy of the whole hole in the same functional, plus one constant for each method, which puts crystalline ZnO's highest peak at 537.6 eV, the median of seven published spectra, which span 1.1 eV. Lines are Gaussians, 1 eV wide at half height, and there are no vibrations or excitations of a second electron. Everything is for 528 to 548 eV. The edge is where the cross-section first reaches 0.25 Mb, the mean energy is weighted by it, and a peak is a maximum that stands out by 3% of the highest. An initial-state shift is the depth of r²SCAN's 1s level with no hole, less the mean in the perfect cell. For that, the levels of the half of the atoms that lie furthest from the defect are aligned with the perfect cell's. The O is the hydroxyl's, or at a vacancy the one within 4 Å whose level the vacancy changes most, up or down. It's compared with the O at the same site of the perfect film. A film's spectrum would be the mean over all its O. The initial-state shifts aren't corrected for the charged defect's periodic images or background. In, Ga and Zn count as bonded to O within 2.65, 2.35 and 2.5 Å, and to H within 2.45, 2.2 and 2.25, and H to O within 1.3.", "film's_making": "The film is modelled by 8 cubic, periodic and stoichiometric cells of 162 atoms, with no surface and no hydrogen of their own. A learned potential cooled each from a melt, at 30 K/ps from 1,900 to 700 K, at no pressure. Most compositions were cooled more slowly, but those like this one then tend to crystallise. r²SCAN relaxed the cells to zero pressure, though a cube keeps a shear stress of about 1 GPa, and aged them: it put a vacancy (neutral, and +2) or a proton at each O, or a hydride beside each metal atom, relaxed, undid that and relaxed again, and kept any form that was over 0.04 eV lower with no O–O or metal–metal bond. A wider search can still find lower ones. A sputtered or ALD film isn't made so, and its structure may differ.", "known_errors": "At three sites in r²SCAN with a whole hole, a 3×3×3 mesh in place of the four k-points changed the cross-section by 1% on average, and moved the edge and peaks by at most 0.1 eV, though a faint peak can come or go. No larger cell was tried, and no second code has repeated a spectrum.", "lab_check": "Six measured peaks of crystalline β-Ga₂O₃, In₂O₃ and Mg(OH)₂ were compared with our nearest ones. On the scale that we had fixed beforehand, from the highest peaks of ZnO and MgO, r²SCAN's with a whole hole were 1.0 eV off on average, or 30% of the peaks' spacing, which misses our bar of 15%. That matched different peaks of MgO, so after seeing the spectra we set the scale here on ZnO alone. On it the miss is 0.5 eV (15%) with a whole hole in either functional, which is no fresh test. Half a hole does as well on the oxides, but gives no separate first peak in the hydroxide. The heights weren't checked, and we found no measured spectrum of a film like these or of a defect.", "series": "O K edges: oxygen vacancies in amorphous In–Ga–Zn oxide (In:Ga:Zn = 1:1:2)", "cell": {"name": "cell 6, site 122", "atoms_with_no_defect": "In18 Ga18 Zn36 O90", "side_Å": 12.8, "film's_density_g/cm³": 5.67}, "charge": "+2", "metals_about_the_vacant_site_in_the_perfect_film": "In4", "atoms_within_4_Å_of_the_defect_or_described_below,_by_their_numbers_in_this_cell,_xyz_in_Å": "the vacant site: 0.00 0.00 0.00; O 72: 1.15 1.22 0.15; In 8: -0.01 1.71 -1.54; In 16: 0.52 -0.52 2.29; In 3: 2.32 -0.42 -0.64; O 118: -1.35 0.23 -2.22; O 157: 1.99 -1.48 1.19; Zn 37: -0.01 -1.28 -2.48; O 75: 1.36 0.22 -2.52; O 100: -1.32 -2.33 -1.18; O 94: -1.61 2.46 -0.16; O 89: -0.62 -2.50 1.60; O 151: -1.42 0.15 2.73; O 102: 1.43 -2.58 -1.22; In 17: -2.69 1.34 1.39; Ga 27: -0.08 -3.32 -0.11; Ga 23: 2.52 1.90 1.33; In 5: -3.02 -1.19 -1.11; O 139: 1.80 1.15 2.81; O 135: -3.35 -0.67 0.92; Zn 55: -2.27 -1.72 2.27; O 137: 3.75 0.62 0.71", "about_this_form": ["The film doesn't go back once this defect is undone, so its changes include a lasting rearrangement."], "O": "atom 72", "is": "the most changed O within 4 Å", "neighbours_(and_how_many_O_each_metal_has)": "Ga at 1.94 Å (4 O), In at 2.10 Å (5 O), In at 2.16 Å (6 O)", "from_the_defect_Å": 1.68, "in_the_perfect_film": "Ga at 1.89 Å (4 O), Zn at 2.01 Å (4 O), Zn at 2.03 Å (5 O), In at 2.12 Å (6 O)", "moved_from_there_Å": 1.35, "initial-state_shift_in_r²SCAN_eV": 0.04, "of_which_the_change_from_the_perfect_film_eV": 0.29, "absorption_in_the_perfect_film": {"cross-section_in_Mb_at_every_0.5_eV_from_528_eV": {"r²SCAN, whole hole": "0.00 0.00 0.00 0.00 0.00 0.01 0.04 0.09 0.18 0.31 0.40 0.49 0.64 0.82 0.98 1.10 1.15 1.10 0.96 0.86 0.76 0.67 0.64 0.64 0.59 0.48 0.44 0.47 0.49 0.49 0.50 0.47 0.43 0.38 0.33 0.32 0.34 0.37 0.35 0.34 0.34", "r²SCAN, half a hole": "0.00 0.00 0.00 0.00 0.02 0.04 0.08 0.14 0.22 0.28 0.35 0.45 0.56 0.69 0.85 1.02 1.22 1.21 1.10 1.03 0.95 0.89 0.89 0.89 0.78 0.65 0.60 0.59 0.59 0.62 0.62 0.57 0.52 0.46 0.41 0.41 0.43 0.41 0.40 0.39 0.38", "LAK, whole hole": "0.00 0.00 0.00 0.00 0.00 0.02 0.05 0.10 0.20 0.30 0.38 0.49 0.65 0.83 0.98 1.07 1.11 1.06 0.93 0.81 0.71 0.63 0.61 0.60 0.55 0.45 0.42 0.46 0.48 0.49 0.50 0.47 0.42 0.37 0.32 0.31 0.34 0.36 0.34 0.33 0.33"}, "peaks_in_eV_(and_Mb)": {"r²SCAN, whole hole": "536.0 (1.15), 542.9 (0.50)", "r²SCAN, half a hole": "536.2 (1.25)", "LAK, whole hole": "536.0 (1.11), 542.9 (0.50)"}, "edge_eV": {"r²SCAN, whole hole": 532.26, "r²SCAN, half a hole": 532.21, "LAK, whole hole": 532.22}, "mean_energy_eV": {"r²SCAN, whole hole": 538.85, "r²SCAN, half a hole": 539.17, "LAK, whole hole": 538.82}}, "absorption_with_the_defect": {"cross-section_in_Mb_at_every_0.5_eV_from_528_eV": {"r²SCAN, whole hole": "0.00 0.00 0.00 0.00 0.01 0.03 0.08 0.22 0.47 0.75 0.91 0.90 0.79 0.69 0.63 0.61 0.62 0.71 0.74 0.76 0.82 0.81 0.68 0.56 0.54 0.49 0.47 0.49 0.47 0.39 0.33 0.32 0.35 0.37 0.38 0.41 0.42 0.41 0.41 0.38 0.33", "r²SCAN, half a hole": "0.00 0.00 0.00 0.00 0.02 0.07 0.16 0.30 0.50 0.71 0.88 0.95 0.89 0.76 0.67 0.64 0.69 0.76 0.80 0.90 0.97 0.96 0.87 0.81 0.73 0.65 0.64 0.64 0.57 0.47 0.41 0.41 0.42 0.42 0.44 0.46 0.46 0.48 0.47 0.41 0.37", "LAK, whole hole": "0.00 0.00 0.00 0.00 0.01 0.04 0.10 0.25 0.50 0.76 0.89 0.85 0.77 0.69 0.63 0.59 0.60 0.67 0.69 0.70 0.76 0.76 0.67 0.56 0.53 0.49 0.46 0.50 0.49 0.41 0.34 0.32 0.35 0.37 0.38 0.41 0.41 0.39 0.39 0.36 0.32"}, "peaks_in_eV_(and_Mb)": {"r²SCAN, whole hole": "533.2 (0.93), 538.2 (0.83), 545.8 (0.42)", "r²SCAN, half a hole": "533.5 (0.95), 538.2 (0.97), 546.6 (0.48)", "LAK, whole hole": "533.1 (0.89), 538.2 (0.77), 541.7 (0.50), 545.7 (0.42)"}, "edge_eV": {"r²SCAN, whole hole": 531.57, "r²SCAN, half a hole": 531.34, "LAK, whole hole": 531.51}, "mean_energy_eV": {"r²SCAN, whole hole": 538.55, "r²SCAN, half a hole": 538.7, "LAK, whole hole": 538.54}}, "change_from_the_perfect_film_eV": {"edge": {"r²SCAN, whole hole": -0.69, "r²SCAN, half a hole": -0.86, "LAK, whole hole": -0.72}, "mean energy": {"r²SCAN, whole hole": -0.3, "r²SCAN, half a hole": -0.47, "LAK, whole hole": -0.29}}, "run_times": ["r²SCAN ground state, with core levels and field gradients, in VASP, 2 runs (161 to 162 atoms): 575 to 817 s each on 16 vCPUs (AMD EPYC).", "r²SCAN single point with a core hole, and its absorption at that density, in VASP, 2 runs (161 to 162 atoms): 2,101 to 2,563 s each on 16 vCPUs (AMD EPYC, Intel Xeon).", "r²SCAN single point with half a core hole, and its absorption at that density, in VASP, 2 runs (161 to 162 atoms): 2,768 to 2,821 s each on 16 vCPUs (AMD EPYC).", "LAK single point with a core hole, and its absorption at that density, in VASP, 2 runs (161 to 162 atoms): 2,842 to 3,037 s each on 16 vCPUs (AMD EPYC).", "LAK ground state, with core levels and field gradients, in VASP, 2 runs (161 to 162 atoms): 690 to 728 s each on 16 vCPUs (AMD EPYC, Intel Xeon)."]}